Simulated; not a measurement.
{"formula": "Cu2ZrSn", "space_group": "P6_3/mmc", "property": "vacancy", "of": {"defect": "Cu vacancy", "charge": 0}, "method": {"name": "r²SCAN supercell, relaxed in a fixed cell", "program": "dft", "known_error": "In 25 pure metals the vacancy's energy was 0.3 eV from the measured one on average and up to 1.1 eV off; no alloy or metallic compound was checked, and of magnetic compounds only two oxides, whose O vacancies were 0.3 and 0.9 eV too high."}, "notes": ["It is in a supercell of 56 atoms that repeats every 9.5 Å.", "The values leave out spin–orbit coupling."], "caution": "Some of these results are doubtful; see the notes after them.", "structure": {"cell": {"a": 4.294, "c": 8.432}, "sites": [["Cu", "4f", "1/3", "2/3", 0.6029], ["Zr", "2c", "1/3", "2/3", 0.25], ["Sn", "2a", 0, 0, 0]], "relaxed_in": "r²SCAN", "starting_structure": "a calculated one from the Alexandria database"}, "values": {"formation_energy_with_its_atom_put_in_its_element_eV": 0.21, "the_same_with_no_atom_moved_eV": 0.44, "element_as": "fcc Cu (space group Fm-3m)", "change_of_net_moment_muB": 0.0}, "ground_state": {"method": "r²SCAN", "program": "dft", "energy_above_hull_meV_per_atom": 15, "magnetic_order": "none"}, "notes_on_the_results": {"notes": ["Relaxing moves the nearest atoms: 1 Cu by 0.02 Å outwards; 3 Sn by 0.13 Å inwards; 4 Zr by 0.08 Å inwards on average.", "A learned potential (PET-OMat) gave DFT its first guess, and found no other low minimum by pushing the atoms around this vacancy.", "The crystal lies above a mixture that has elemental Cu, so Cu's chemical potential in it may be above the element's, which would raise the energy by as much."]}, "run_times": {"this_property": ["The learned potential PET-OMat, relaxations of a supercell with a vacancy (55 atoms, 1 defect position): 44 s on 16 vCPUs (AMD EPYC).", "r²SCAN relaxation in a fixed cell, 2 runs (3×3×3 k-mesh, 4 steps): 1.8 min (56 atoms) and 3.3 min (55 atoms) on 16 vCPUs (Intel Xeon).", "r²SCAN single point, 5 runs: from 30 s (8 atoms, 1,050 k-points) to 6.3 min (55 atoms, 150 k-points) on 16 vCPUs (Intel Xeon), summing to 17 min.", "r²SCAN single point (8 atoms, 189 k-points): 30 s on 4 vCPUs (AMD EPYC).", "Together these used 6.1 vCPU-hours.", "Its runs, timed or not, include those on the perfect crystal, but not any shared ones behind its element's energy."]}}